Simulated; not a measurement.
{"film": "amorphous In₂O₃ (in cells of 150 atoms)", "defect": "a proton", "series": "Protons in whole cells of amorphous oxides, from film to film", "method": "Plane-wave PAW DFT in our DFT code, at the one k-point (¼, ¼, ¼) and at the film's own fixed lattice. r²SCAN found the structures, with the middle of a smooth cutoff at 330 eV in the searches and then at 540 eV. HSE06, DD-PBE0 and HISS are single points at those structures, at 510 eV. DD-PBE0 has 1/ε∞ = 0.238 of exact exchange, by the film's calculated ε∞, and HISS is a double range-separated hybrid. An even number of electrons was relaxed without spin, and then tested for a lower magnetic state in r²SCAN, but not in the hybrids. \"HSE06, relaxed\" has each structure converged again in HSE06. The search alone was at the k-point (½, ½, ½). A site is named by the metals about its O in the perfect film. The proton was relaxed from three starts on every O, and from more on the lower ones, with no anneal of the film. The hydride was relaxed in holes throughout the cell, and again about the lowest. A minimum or a hop wasn't kept if its atoms that move over 0.5 Å are 20 or more, and form a chain across the cell, and so join their own images. A glass can relax for good when it's disturbed. So at low or limiting minima the defect was undone and the film relaxed, and any gain of over 0.05 eV was added back there, and at each minimum that is nearer to that film than to the first. That test can miss a gain, so a low site may still owe some of its depth to one. It can also find a gain that a form hadn't taken, which puts that form too high. At −1, H was also searched throughout the cell as a hydroxyl beside two electrons that metals trap, mostly by drawing two metals together as the O between them made way, or by making room for a lone pair on any Sn, Sb or Ge. That search was at (¼, ¼, ¼), and passed over any form whose undoing left the glass itself lower. Each such form has its own correction for images. It had no hops, so how fast it arises is unknown. The table's energies are r²SCAN single points at 540 eV on the search's structures. An O's lowest minimum may also be one that the search for hops came upon, and the low sites were searched hardest. The cell's lowest were relaxed again at 540 eV. A linear fit of ours, of the hybrids' energies to interatomic distances, then picked any further minima of charge +1 that a hybrid might put under the lowest, and up to three of those were converged too. One was passed over if it lay in another relaxed film, or if its own or a neighbour's undoing showed a gain in r²SCAN, or by that fit one of over half its depth in a hybrid. No value is the fit's. A formation energy has the Fermi level at the same method's conduction edge, with the atoms at rest, counts O from ½O₂ and H from ½H₂, and has Kumagai and Oba's correction for a charge's images, as the mean over the cell's converged structures at that charge. The level is the Fermi level at which the lowest forms that were found at the two charges tie, wherever they lie in the cell. It's counted from that edge, so one in the gap is negative. Lengths, charges and harmonic wavenumbers are r²SCAN's. A metal counts as bonded to O and to H within 2.65 and 2.45 Å for In. A bond to O is broken or made if it passes that by 0.15 Å on both sides.", "film's_making": "The film is modelled by 6 cubic and periodic cells of 150 atoms, with no surface and no hydrogen of their own. They're fully oxidised (In at +3), so no cation dopes them, and they have no carriers. A learned potential cooled each from a melt, at 30 K/ps from 1,900 to 700 K, at no pressure. 6 more of this film's cells were dropped for beginning to crystallise. r²SCAN relaxed the cells to zero pressure, though a cube keeps a shear stress, mostly of 1 to 2 GPa, and aged them: it put a vacancy (neutral, and +2) or a proton at each O, or a hydride beside each metal atom, relaxed, undid that and relaxed again, and kept forms that were over 0.04 eV lower with no O–O or metal–metal bond. A wider search can still find lower ones. A sputtered or ALD film isn't made so, and its structure may differ.", "known_errors": "The following tests are of the same methods in amorphous In–Ga–Zn oxides, and not in this film. In six cells of different compositions, r²SCAN's search for the proton went on with more starts at every O and about 70% more hops, which lowered the lowest site in one, by 0.06 eV. An anneal by a learned potential, of 32 ps at up to 900 K, then led to a deeper site in two, by 0.12 and 0.18 eV (9 and 15% of the long-range barrier), or in all six, by up to 0.5, if changes that span the cell count. None of those cells was of lowered density. Some of a site's depth in a hybrid may be a gain of the film's that r²SCAN lacks. The remaining tests were of defects at single sites in such films. Forms in five compositions were relaxed again in cells eight times as large, in r²SCAN at the lower cutoff and with no new search. Some bare vacancies then gave their electrons to the band, and fell by 0.4 to 1.5 eV (30% of r²SCAN's gap or more), so the small cell can hold forms that a film wouldn't. They were all three neutral ones whose filled level lay within 0.3 eV of the conduction edge, three of 13 from there to 0.7, and seven of nine at +1 within 0.6, but none of 13 deeper forms. With electrons kept at the defect, 39 levels moved by 0.05 eV (root mean square; 4% of that gap), and 81 formation energies by 0.06, but 20 others, in which more than five atoms move over 0.5 Å, by 0.18 (15%). At the same structures, 16 r²SCAN levels differed in VASP by 0.04 eV, and 40 formation energies by 0.07 (root mean squares; 3 and 5% of the gap). From each method's conduction edge, 29 levels lay on average 0.57 eV higher in r²SCAN than in the RPA with G₀W₀'s edge, and 0.40 higher in HSE06 (19 and 14% of G₀W₀'s gap). DD-PBE0's and HISS's differed from the RPA's by 2 and 5% of it (root mean squares), though their gaps are 17% wider. Those tests were made before the hydroxyl was searched at −1. With about twice the starts its energy stayed within 0.05 eV at 17 of 24 sites, fell at six, by up to 0.3 eV (about 25% of r²SCAN's gap), and rose at one, by 0.4. A site then also starts from the whole cell's other minima, which lowered about one in eight, by a median of 0.3 eV and up to 1.2. Others may be missed by as much. In cells eight times as large, 20 forms with two electrons trapped beside one H were relaxed again too. Five of the nine whose filled level lay over r²SCAN's conduction edge or within 0.3 eV of it gave them to the band, but none of 11 deeper ones. With their electrons kept, their levels moved by 0.05 eV (root mean square; 3% of r²SCAN's gap). With the hydroxyl, 13 r²SCAN levels differed in VASP by 0.02 eV (2% of the gap), and 11 lay on average 0.57 eV over the RPA's, HSE06's 0.36 over, DD-PBE0's 0.04 under and HISS's 0.06 over (19, 12, 1 and 2% of G₀W₀'s gap). The correction for images puts its whole charge at the H, which by a model of two point charges lowers its level by about 0.02 eV.", "lab_check": "Nothing that this method gives for defects in this film has been checked against measurements. Against six measured amorphous oxides with Sn or Mg, HSE06's gaps were on average 31% too narrow, and HISS's and DD-PBE0's 12 and 15% off (root mean squares). What follows is of the same method in oxides of In, Ga and Zn alone. We found no measured thermodynamic level or formation energy of this defect in an amorphous film, so those and their trends with composition are unchecked. r²SCAN and HSE06 make H a shallow donor in crystalline ZnO, In₂O₃ and β-Ga₂O₃, as H or muonium is observed to be, while DD-PBE0 and HISS put its (+1/−1) level 0.3 eV under β-Ga₂O₃'s conduction edge. In dense amorphous InGaZnO₄ each method makes the lowest H⁺ stabler than the lowest H⁻ up to the conduction edge, in all eight cells, and in HSE06 no neutral atom was stable at any of 58 sites, as measured carriers and muons imply. A hydroxyl beside two trapped electrons, which was searched after that check, is stabler than the cell's lowest H⁺ at the edge in one of them in DD-PBE0 and HISS, and in none in r²SCAN or HSE06. With no bar set, H⁻'s filled level there (at the 50 or so sites where it stood out from the valence band) was on average 27% shallower in HSE06 than a measured state that grows with H but may be OH's, and 3 to 6% deeper in HISS and DD-PBE0. Five of hydrogen's harmonic wavenumbers in crystalline ZnO and In₂O₃ were 5.3% from measured ones in r²SCAN (root mean square, with the stretches' anharmonicity taken out), which just misses our bar of 5%. HSE06's gap of amorphous InGaZnO₄ is 21% under measured ones, and DD-PBE0's and HISS's are 8 to 9% over.", "cell": {"name": "cell 1", "atoms": "In60 O90", "side_Å": 12.49, "film's_density_g/cm³": 7.01, "defects_per_cm³": "5e+20"}, "table_in_r²SCAN": {"columns": "the O and its metals; and at its lowest minimum, H's distances to that O and to the next in Å, the furthest move of an atom of the film in Å, and the energy. Energies are in eV, over the table's lowest.", "rows": ["60 In4 1.000 1.58 0.8 1.16", "61 In4 0.996 1.81 0.7 0.71", "62 In4 0.986 2.10 1.0 1.45", "63 In3 1.022 1.53 0.6 0.59", "64 In4 1.059 1.40 0.8 0.47", "65 In4 1.016 1.56 0.6 0.41", "66 In3 0.972 1.88 0.3 0.89", "67 In4 1.010 1.61 1.1 0.94", "68 In4 1.031 1.46 0.8 0.43", "69 In4 1.047 1.47 0.7 0.23", "70 In3 1.002 1.56 0.8 0.11", "71 In4 0.997 1.66 0.6 0.81", "72 In4 1.015 1.51 0.5 1.47", "73 In4 1.026 1.58 0.6 1.17", "74 In3 1.009 1.61 0.6 0.00", "76 In4 0.967 2.34 0.6 0.56", "77 In4 0.981 2.02 0.9 0.91", "78 In4 0.998 1.63 1.0 0.96", "79 In4 1.021 1.44 0.6 0.06", "80 In4 0.976 1.90 0.9 0.56", "81 In4 0.977 2.20 0.7 0.80", "82 In3 1.044 1.43 0.5 0.40", "83 In3 1.031 1.45 0.3 0.36", "84 In3 0.970 2.25 0.2 1.04", "85 In4 1.037 1.48 0.6 1.07", "86 In3 1.002 1.69 0.6 0.08", "87 In4 0.986 1.93 1.5 0.48", "88 In3 1.030 1.48 0.4 1.10", "89 In4 0.997 1.69 0.8 0.89", "90 In4 1.009 1.69 0.8 0.77", "91 In3 0.968 2.50 0.6 0.74", "92 In4 1.008 1.53 0.6 0.31", "93 In3 0.992 1.86 0.6 0.66", "94 In4 0.976 1.82 0.3 1.49", "95 In4 0.990 1.55 0.6 0.61", "96 In4 1.007 1.77 0.5 1.27", "97 In4 0.988 1.84 0.6 0.68", "98 In4 1.019 1.61 0.6 0.79", "99 In4 1.017 1.50 1.6 0.31", "100 In4 0.978 1.96 0.6 1.06", "101 In4 1.062 1.39 0.2 0.54", "102 In4 0.974 2.04 0.5 0.57", "103 In3 1.033 1.49 0.3 0.57", "104 In4 0.995 1.78 0.6 1.08", "105 In4 0.996 1.75 0.6 0.60", "106 In4 1.010 1.64 0.6 0.15", "107 In4 1.017 1.52 0.8 0.65", "108 In4 1.003 1.64 0.6 0.93", "109 In4 1.074 1.36 0.6 0.60", "110 In4 1.062 1.46 0.7 0.82", "111 In3 1.010 1.56 0.6 0.51", "113 In4 0.986 1.84 0.4 1.10", "114 In4 0.998 1.77 0.6 0.86", "115 In3 0.987 1.82 0.2 0.11", "116 In4 0.994 1.77 0.9 1.08", "117 In4 0.977 1.93 0.6 0.67", "118 In4 0.992 1.78 0.4 0.74", "119 In4 0.990 1.99 0.6 1.40", "121 In4 1.045 1.53 0.6 0.47", "122 In4 0.987 1.76 0.4 0.76", "123 In4 1.016 1.62 0.7 1.02", "124 In4 0.982 1.91 0.5 1.75", "125 In4 0.999 1.72 0.9 0.80", "126 In3 0.989 1.85 0.6 0.19", "127 In3 1.004 1.77 0.5 0.41", "128 In4 1.057 1.47 0.8 1.22", "129 In4 1.038 1.46 0.6 1.22", "130 In4 1.006 1.57 0.9 1.07", "131 In4 1.021 1.55 1.1 0.66", "132 In4 0.992 1.88 0.8 0.64", "133 In4 1.025 1.53 1.0 0.80", "134 In4 1.007 1.62 0.3 1.10", "135 In5 0.994 1.73 0.7 0.54", "136 In4 0.996 1.80 0.6 0.84", "137 In3 0.985 1.89 0.5 0.41", "138 In4 0.992 1.75 0.6 1.02", "139 In4 1.061 1.40 0.4 0.91", "140 In3 0.989 1.79 0.7 0.87", "141 In4 1.029 1.50 0.8 0.60", "142 In3 0.977 2.20 0.7 0.74", "143 In4 0.968 2.14 0.3 0.67", "144 In3 0.972 2.42 0.4 0.56", "145 In4 0.987 1.83 0.7 0.30", "146 In4 0.983 1.79 0.7 0.43", "147 In3 1.034 1.47 0.6 0.49", "148 In3 0.979 2.14 0.5 0.39", "149 In4 0.978 1.92 0.6 0.35"], "mean_eV": 0.72, "standard_deviation_eV": 0.36, "mean_by_metals_eV": {"In3": "0.51 at 22 sites", "In4": "0.80 at 64 sites"}}, "O_on_which_no_minimum_was_kept": {"In4": 3}, "cell's_gap_eV": {"r²SCAN": 0.83, "HSE06": 1.78, "DD-PBE0": 2.35, "HISS": 2.74, "HSE06, relaxed": 1.85}, "lowest_at_charge_+1": [{"site": "O 74 (In3)", "its_metals_in_the_perfect_film_(and_how_many_O_each_has)": "In at 2.05 Å (5 O), In at 2.08 Å (6 O), In at 2.27 Å (6 O)", "hydrogen_is": "a hydroxyl", "hydrogen": [{"nearest_O_Å": 1.007, "next_O_Å": 1.62, "between_those_O_Å": 2.61, "nearest_O's_metals": "In at 2.09 Å (5 O), In at 2.14 Å (6 O)", "Bader_charge_e": 0.6}], "H's_wavenumbers_cm⁻¹": [2876, 1291, 1060], "film's_change": {"furthest_move": "O by 0.59 Å", "move_over_0.5_Å": "1 O", "bonds_broken": "4 In–O", "bonds_made": "1 In–O"}, "atoms_within_3.5_Å_xyz": "H 0.00 0.00 0.00; O -0.44 0.87 0.23; O 0.38 -1.52 -0.42; In 0.90 1.95 -1.05; In -2.36 0.22 -0.31; In -0.19 -1.86 1.63; O 0.42 0.42 -2.45; O 2.47 0.71 -0.20; O -2.17 -1.23 1.30; In -0.17 -1.67 -2.44; In 2.50 -1.58 -0.33; O 1.92 -1.36 1.92; O -0.59 0.16 3.01; O -2.30 -1.13 -1.90; In 0.20 2.07 2.71; O 0.61 3.25 0.99", "formation_energy_eV": {"r²SCAN": -1.76, "HSE06": -1.76, "DD-PBE0": -1.5, "HISS": -1.48, "HSE06, relaxed": -1.7}}, {"site": "O 74 (In3)", "its_metals_in_the_perfect_film_(and_how_many_O_each_has)": "In at 2.05 Å (5 O), In at 2.08 Å (6 O), In at 2.27 Å (6 O)", "hydrogen_is": "a hydroxyl", "hydrogen": [{"nearest_O_Å": 1.008, "next_O_Å": 1.6, "between_those_O_Å": 2.59, "nearest_O's_metals": "In at 2.10 Å (5 O), In at 2.16 Å (6 O)", "Bader_charge_e": 0.6}], "H's_wavenumbers_cm⁻¹": [2854, 1294, 1058], "film's_change": {"furthest_move": "O by 0.39 Å", "bonds_broken": "1 In–O"}, "atoms_within_3.5_Å_xyz": "H 0.00 0.00 0.00; O -0.45 0.88 0.22; O 0.38 -1.50 -0.41; In 0.93 1.94 -1.05; In -2.37 0.22 -0.29; In -0.20 -1.88 1.62; O 0.51 0.40 -2.45; O 2.51 0.72 -0.22; O -2.20 -1.24 1.36; In -0.21 -1.67 -2.40; In 2.50 -1.56 -0.36; O 1.91 -1.35 1.88; O -0.61 0.15 3.00; O -2.34 -1.20 -1.79; In 0.19 2.05 2.69; O 0.63 3.24 0.97", "formation_energy_eV": {"r²SCAN": -1.76, "HSE06": -1.69, "DD-PBE0": -1.43, "HISS": -1.36, "HSE06, relaxed": -1.65}}, {"site": "O 115 (In3)", "its_metals_in_the_perfect_film_(and_how_many_O_each_has)": "In at 2.05 Å (5 O), In at 2.08 Å (5 O), In at 2.14 Å (6 O)", "hydrogen_is": "a hydroxyl", "hydrogen": [{"nearest_O_Å": 0.987, "next_O_Å": 1.82, "between_those_O_Å": 2.71, "nearest_O's_metals": "In at 2.16 Å (5 O), In at 2.24 Å (5 O), In at 2.34 Å (5 O)", "Bader_charge_e": 0.61}], "H's_wavenumbers_cm⁻¹": [3330, 1057, 819], "film's_change": {"furthest_move": "In by 0.21 Å"}, "atoms_within_3.5_Å_xyz": "H 0.00 0.00 0.00; O 0.03 0.98 0.07; O -0.52 -1.58 0.74; O -0.14 -1.26 -2.03; In -0.85 0.67 2.21; In 2.06 1.71 -0.09; In -1.90 1.78 -0.73; In 0.82 -2.56 -0.54; O -2.58 0.65 0.94; O 1.18 0.36 2.61; O 2.42 -1.56 0.25; In 0.81 0.31 -3.04; O -0.80 1.77 -2.57; O 2.60 0.76 -1.91; In -2.58 -1.88 1.05; In -2.25 -1.19 -2.28", "formation_energy_eV": {"r²SCAN": -1.66, "HSE06": -1.56, "DD-PBE0": -1.3, "HISS": -1.21, "HSE06, relaxed": -1.52}}], "lowest_H⁻_at_charge_−1,_from_153_starts": [{"hydrogen_is": "H on metal", "hydrogen": [{"nearest_O_Å": 2.324, "its_metals": "In at 1.80 Å (5 O), In at 1.83 Å (5 O)", "Bader_charge_e": -0.42}], "H's_wavenumbers_cm⁻¹": [1763, 964, 730], "film's_change": {"furthest_move": "O by 0.99 Å", "move_over_0.5_Å": "3 O", "bonds_broken": "3 In–O", "bonds_made": "2 In–O"}, "atoms_within_3.5_Å_xyz": "H 0.00 0.00 0.00; In 1.31 -1.20 0.28; In -0.93 0.57 -1.47; O -1.45 0.21 1.81; O -0.08 2.39 -0.53; O 2.25 0.19 -1.34; In -0.22 2.07 1.62; O -2.36 -1.08 -0.77; O -0.33 -2.70 0.09; O 1.98 1.77 1.16; O 1.15 -1.17 2.46; O -0.16 -1.19 -2.76; In -1.99 -1.90 1.27; In 2.05 2.20 -1.03", "formation_energy_eV": {"r²SCAN": 1.44, "HSE06": 1.27, "DD-PBE0": 1.01, "HISS": 0.73, "HSE06, relaxed": 1.24}}, {"hydrogen_is": "H on metal", "hydrogen": [{"nearest_O_Å": 2.429, "its_metals": "In at 1.92 Å (5 O), In at 1.97 Å (5 O), In at 2.34 Å (5 O)", "Bader_charge_e": -0.49}], "H's_wavenumbers_cm⁻¹": [1384, 1129, 598], "film's_change": {"furthest_move": "O by 0.56 Å", "move_over_0.5_Å": "2 O", "bonds_broken": "5 In–O", "bonds_made": "2 In–O"}, "atoms_within_3.5_Å_xyz": "H 0.00 0.00 0.00; In -0.62 1.68 -0.69; In -1.57 -0.97 0.69; In 2.01 -1.03 0.63; O 0.24 -2.15 1.11; O -2.20 1.03 0.73; O 1.84 -1.20 -1.44; O 1.22 1.76 -1.73; O 0.63 2.55 0.94; O 1.65 0.26 2.24; O -1.36 0.69 -2.37; In -0.54 1.59 2.47; O -1.08 -0.39 2.82; O -2.34 -1.67 -1.16; O 3.32 0.62 0.13", "formation_energy_eV": {"r²SCAN": 1.44, "HSE06": 1.28, "DD-PBE0": 1.02, "HISS": 0.77, "HSE06, relaxed": 1.25}}], "level_(+1/−1)_with_H⁻_alone_at_−1,_from_the_conduction_edge_eV": {"r²SCAN": 1.6, "HSE06": 1.51, "DD-PBE0": 1.25, "HISS": 1.11, "HSE06, relaxed": 1.47}, "methods_agree_on_its_sign": true, "lowest_hydroxyls_beside_two_trapped_electrons_at_charge_−1,_from_334_starts": [{"hydrogen_is": "a hydroxyl", "hydrogen": [{"nearest_O_Å": 0.994, "next_O_Å": 1.63, "between_those_O_Å": 2.48, "nearest_O's_metals": "In at 2.12 Å (6 O), In at 2.13 Å (6 O), In at 2.31 Å (6 O)", "Bader_charge_e": 0.61}], "trapped_electrons": {"of_the_highest_filled_level": "In with 3 O has 17% (and gains 0.58 e), In with 4 O has 11% (and gains 0.37 e)", "closest_of_those_metals": "In–In at 2.73 Å, against 3.38 in the perfect film"}, "H's_wavenumbers_cm⁻¹": [3100, 1080, 920], "film's_change": {"furthest_move": "O by 2.92 Å", "move_over_0.5_Å": "4 O and 2 In", "bonds_broken": "9 In–O", "bonds_made": "6 In–O"}, "atoms_within_3.5_Å_xyz": "H 0.00 0.00 0.00; O -0.44 0.37 0.81; O 1.39 -0.69 -0.48; In 1.44 -0.68 1.65; O 0.64 2.32 -0.78; In -1.24 2.25 0.25; O -1.95 1.17 -1.41; In -2.10 -0.60 1.70; O -0.27 -1.81 2.20; In 2.49 1.03 -1.03; In -0.27 1.52 -2.61; In -1.80 -1.56 -1.98; O -0.12 -0.67 -3.05; O 2.75 1.03 1.13; O -2.80 -1.49 -0.13; O -0.24 -2.94 -1.28; In 1.53 -1.91 -2.14; O 1.09 0.70 3.24", "formation_energy_eV": {"r²SCAN": 0.31, "HSE06": 0.14, "DD-PBE0": -0.12, "HISS": -0.09, "HSE06, relaxed": 0.08}, "notes": ["Here, in r²SCAN and HSE06, the highest filled level lies over the conduction edge or within 0.3 eV of it, so in a larger cell the band may take its electrons.", "The film doesn't go back once this form is undone, but in r²SCAN stays 0.25 eV over where it began, which could hide a gain of its own."]}, {"hydrogen_is": "a hydroxyl", "hydrogen": [{"nearest_O_Å": 1.012, "next_O_Å": 1.53, "between_those_O_Å": 2.53, "nearest_O's_metals": "In at 2.09 Å (6 O), In at 2.22 Å (6 O)", "Bader_charge_e": 0.62}], "trapped_electrons": {"of_the_highest_filled_level": "In with 4 O has 22% (and gains 0.63 e), In with 5 O has 15% (and gains 0.40 e)", "closest_of_those_metals": "In–In at 2.77 Å, against 3.26 in the perfect film"}, "H's_wavenumbers_cm⁻¹": [2767, 1285, 987], "film's_change": {"furthest_move": "O by 2.15 Å", "move_over_0.5_Å": "8 O and 5 In", "bonds_broken": "13 In–O", "bonds_made": "7 In–O"}, "atoms_within_3.5_Å_xyz": "H 0.00 0.00 0.00; O -0.32 -0.95 0.14; O 0.57 1.42 0.10; In 1.44 -1.95 0.64; O 2.42 -0.41 -0.82; In -2.10 -0.56 1.41; O -0.09 0.47 -2.70; O -2.74 -0.30 -0.66; In 1.01 -1.24 -2.37; In -1.00 2.65 0.54; In 2.09 1.69 -1.25; In 1.85 1.40 1.95; O 2.36 -0.60 1.95; O -2.06 1.52 2.00; In -2.30 0.63 -2.47; O -1.07 -1.64 2.90", "formation_energy_eV": {"r²SCAN": 0.41, "HSE06": 0.04, "DD-PBE0": -0.2, "HISS": -0.45, "HSE06, relaxed": -0.19}, "notes": ["Here, in r²SCAN, the highest filled level lies over the conduction edge or within 0.3 eV of it, so in a larger cell the band may take its electrons.", "Converging it again in HSE06 moved an atom by 0.7 Å, to another structure, whose energy is the one given.", "The film doesn't go back once this form is undone, but in r²SCAN stays 0.42 eV over where it began, which could hide a gain of its own."]}], "that_level_with_the_lower_of_H⁻_and_a_hydroxyl_beside_two_trapped_electrons_eV": {"r²SCAN": 1.04, "HSE06": 0.9, "DD-PBE0": 0.65, "HISS": 0.52, "HSE06, relaxed": 0.75}, "methods_agree_on_that_one's_sign": true, "note_on_it": "In r²SCAN it rests on a shallow trap, whose electrons the band may take in a larger cell.", "notes": ["The defect was undone at 56 minima of charge +1, and the film gained under 0.05 eV at each."], "run_times": ["rough r²SCAN relaxations of a search, in our DFT code, 162 runs (150 to 151 atoms): 38 to 2,916 s each on 4 vCPUs (AMD EPYC, Intel Xeon).", "r²SCAN single points at the search's sites, with the search for lower states, in our DFT code, 4 runs (151 atoms): 66 to 93 s each on one H100.", "r²SCAN relaxation and single point, in our DFT code, 15 runs (150 to 151 atoms): 142 to 614 s each on 8 vCPUs (AMD EPYC, Intel Xeon).", "single points in HSE06, DD-PBE0, HISS, with the search for lower states, in our DFT code, 23 runs (150 to 151 atoms): 33 to 57 s each on one H100.", "HSE06 relaxation and single point, in our DFT code, 13 runs (150 to 151 atoms): 19 to 28 s each on one H100.", "single points in r²SCAN, HSE06, DD-PBE0, HISS, with the search for lower states, in our DFT code (150 atoms): 1,943 s on 32 vCPUs (AMD EPYC).", "single points in HSE06, with the search for lower states, in our DFT code (150 atoms): 764 s on 32 vCPUs (AMD EPYC).", "the whole cell's rough r²SCAN force constants, by finite differences, in our DFT code, 18 runs (151 atoms): 104 to 172 s each on one H100.", "r²SCAN saddle search and single point, in our DFT code, 10 runs (151 atoms): 194 to 580 s each on 8 vCPUs (AMD EPYC, Intel Xeon).", "HSE06 saddle search and single point, in our DFT code, 10 runs (151 atoms): 27 to 62 s each on one H100.", "the molecule H₂ in each method, in our DFT code (2 atoms): 105 s on 8 vCPUs (AMD EPYC).", "r²SCAN force constants by finite differences, in our DFT code, 12 runs (151 atoms): 147 to 924 s each on 8 vCPUs (AMD EPYC, Intel Xeon)."]}